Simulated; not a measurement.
{"formula": "Te2Se", "space_group": "R3m", "property": "Raman spectrum", "method": {"name": "harmonic modes at Γ, from force constants by displacements in r²SCAN+rVV10, and Born charges and Raman tensors by perturbation theory in r²SCAN, with Placzek's formula for a powder's areas at 532 nm and 300 K, off resonance", "program": "The DFT code, with our own scripts for the modes, their symmetries and their areas", "known_error": "In our tests on 40 insulators, half of 110 measured Raman lines were met within 1.4%, and nine in ten within 7%; the line of largest area was the one that is measured strongest in 8 of 10 crystals (whose spectra we took from memory), and no efficiency was set against a measured one."}, "notes": ["Strongest means of largest area. Widths aren't calculated, and a narrow line may stand taller.", "Only a few kinds of bond are examined in naming a mode's motion, so it may also stretch others.", "Polar modes are given at their transverse frequencies, with only the Raman area that is scattered within about 15 cm⁻¹ of those. Their longitudinal and oblique waves scatter at other frequencies, and are left out of the lines, the total and the shares.", "Stability away from Γ wasn't calculated.", "The values leave out spin–orbit coupling.", "The remaining notes are on the crystal's structure and ground state.", "Without spin–orbit coupling, a narrow gap in r²SCAN+rVV10 of a compound of Sb, Te, Hg or Tl can be too wide as well as too narrow.", "With spin–orbit coupling a gap in r²SCAN+rVV10 is usually too narrow, so it needn't be nearer the real one than the gap without."], "caution": "Some of these results are doubtful; see the notes after them.", "values": {"lines_allowed_by_symmetry": 4, "strongest_line_cm-1": 135, "strongest_line_percent_of_area": 56, "strongest_line_efficiency_1e-9_per_cm_per_sr": 200000, "total_efficiency_1e-9_per_cm_per_sr": 350000, "lines": [{"frequency_cm-1": 77, "symmetry": "E", "area_percent_of_strongest": 46, "kinetic_energy_and_motion": "Te 65%, Se 35%; stretches Te–Se"}, {"frequency_cm-1": 114, "symmetry": "E", "area_percent_of_strongest": 26, "kinetic_energy_and_motion": "Te 59%, Se 41%"}, {"frequency_cm-1": 135, "symmetry": "A1", "area_percent_of_strongest": 100, "kinetic_energy_and_motion": "Se 54%, Te 46%"}, {"frequency_cm-1": 203, "symmetry": "A1", "area_percent_of_strongest": 6, "kinetic_energy_and_motion": "Te 78%, Se 22%; stretches Te–Te and Te–Se"}], "optical_modes_by_where_symmetry_allows_them": {"Raman and infrared": "2A1 + 2E"}, "mean_electronic_permittivity": 22.41}, "structure": {"cell": {"a": 4.064, "c": 19.471}, "sites": [["Te", "3a", 0, 0, 0], ["Te", "3a", 0, 0, 0.237], ["Se", "3a", 0, 0, 0.4878]], "relaxed_in": "r²SCAN+rVV10", "starting_structure": "a calculated one from the Open Quantum Materials Database"}, "ground_state": {"method": "r²SCAN+rVV10", "program": "dft", "energy_above_hull_meV_per_atom": 61, "magnetic_order": "none"}, "notes_on_the_results": {"notes": ["In the vibration at 135 cm⁻¹, with the largest move of an atom taken as 0.1 Å, the first-order changes of length include +0.05 Å for Te–Se (2.84 Å long) and +0.05 Å for Te–Te (3.00 Å long).", "For the three strongest lines, the sites with at least 15% of the kinetic energy are: Se (54%) and Te1 (45%) in the A1 line at 135 cm⁻¹; Te2 (57%) and Se (35%) in the E line at 77 cm⁻¹; Te1 (54%) and Se (41%) in the E line at 114 cm⁻¹. An element's sites are numbered in the structure's order.", "With a least direct gap of only 0.83 eV in r²SCAN+rVV10, the Raman strengths are rough, and in our test a gap of 1.2 eV gave ZnO the wrong strongest line. They grow fast as a gap narrows, so any error in the gap shows in them, and a laser of 2.33 eV that is near the real gap, or above it, gives other strengths, by resonance.", "The remaining notes are on the crystal's structure and ground state.", "The crystal lies 61 meV per atom above another structure of this formula, one from our own calculations in space group C2, whose strongest bonds, judged by their lengths, form chains."]}, "run_times": {"this_property": ["r²SCAN+rVV10 finite-difference Γ-point phonons with their ground state (3 atoms, 256 k-points): 14 s on 16 vCPUs (AMD EPYC).", "r²SCAN DFPT permittivity and Born charges with their ground state (3 atoms, 256 k-points, 2,048-point k-mesh for the density and further k-points of its own for the field's response): 2.5 min on 4 vCPUs (AMD EPYC).", "r²SCAN DFPT Raman tensors and χ⁽²⁾ with their ground state (3 atoms, 6×6×6 k-mesh, 13×13×13 k-mesh for the density and further k-points of its own for the field's response): 2.5 min on 16 vCPUs (AMD EPYC).", "Together these used 53 vCPU-minutes."]}}